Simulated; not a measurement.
{"formula": "Ra2YbAg5S6", "space_group": "C2/m", "property": "relaxed structure and formation energy", "method": {"name": "r²SCAN", "program": "dft", "known_error": "On compounds other than oxides and halides in our tests, it missed measured formation enthalpies by 0.06 eV per atom and volumes by 1.6% on average."}, "notes": ["The values with spin–orbit coupling rest on a further run, with no atom moved and the spins started along c. All the others leave it out.", "The hull is built from a list of measured and predicted phases of these elements, in the same method. Most of those were relaxed by a learned potential and then loosely by DFT, which in a few left the potential's cell as it was.", "In our tests the cohesive energies of 22 transition metals missed by 0.4 eV per atom on average, and a compound carries its elements' errors in proportion.", "The states at the Fermi level are averaged over about 0.1 eV.", "A label such as Ag1 counts that element's sites, in the structure's order.", "Our list of phases has no other structure of this formula, so none was compared.", "Nearly all the compounds of Ra from which the hull is built are copies of like elements' compounds, so a missing competing phase is likelier than usual.", "r²SCAN binds trivalent Yb too weakly, by about 0.6 eV for each Yb atom beyond its usual error, and divalent YbCl₂ by 0.4, in our tests against measurement. It also puts Yb's filled 4f levels too high, which narrows the gap of a compound of divalent Yb or closes it.", "Radium has no stable isotope, so this crystal is radioactive.", "r²SCAN can give a metal moments that are too large, or that the real one lacks, and can choose the wrong order."], "caution": "Some of these results are doubtful; see the notes after them.", "values": {"formation_energy_eV_per_atom": -1.14, "energy_above_hull_meV_per_atom": 0, "cohesive_energy_eV_per_atom": 3.79, "band_gap_eV": 0.0, "states_at_fermi_level_per_eV_per_atom": 0.42, "unenhanced_sommerfeld_coefficient_mJ_per_K2_per_mol_of_atoms": 1.0, "density_g_per_cm3": 6.74, "volume_Å3_per_atom": 23.86, "magnetic_order": "ferromagnetic", "kind_of_order_is_decided_in_this_method": false, "net_moment_μB_per_formula_unit": 0.79, "formation_energy_with_spin_orbit_eV_per_atom": -1.145, "band_gap_with_spin_orbit_eV": 0.0, "states_at_fermi_level_with_spin_orbit_per_eV_per_atom": 0.44, "dimensions_of_bonding": 3, "is_polar": false, "nearest_neighbours_Å": {"Ag–S": 2.4, "Yb–S": 2.8, "Ra–S": 3.25}, "neighbours": {"Ag1": "2 S at 2.40 Å (180° apart) and 6 Ag (2 at 2.82 and 4 at 2.96 Å)", "Ag2": "4 S (3 at 2.57 and 1 at 2.72 Å) and 1 Ag at 2.82 Å [AgS₄, with angles of 101, 104, 111 and 117°]", "Ag3": "4 S (1 at 2.56, 2 at 2.60 and 1 at 2.95 Å) and 2 Ag at 2.96 Å [AgS₄, with angles of 93, 95, 109 and 125°]", "Ra": "7 S at 3.25 to 3.33 Å", "Yb": "6 S (2 at 2.80 and 4 at 2.81 Å) [YbS₆ octahedron, angles 83 to 97°]", "S1": "1 Ag at 2.57 Å, 2 Yb at 2.81 Å and 3 Ra (1 at 3.25 and 2 at 3.33 Å)", "S2": "5 Ag at 2.40 to 2.95 Å and 2 Ra at 3.29 Å", "S3": "3 Ag (1 at 2.56 and 2 at 2.57 Å), 1 Yb at 2.80 Å and 2 Ra at 3.26 Å"}, "shortest_distances_of_other_pairs_Å": {"Ag–Yb": 3.52, "Ag–Ra": 3.84}, "lowest_mixture_of_other_formulas": [{"formula": "RaYbAgS3", "space_group": "C2/m", "share_of_atoms": 0.429, "formation_energy_eV_per_atom": -1.684, "structure_is_by_analogy": true}, {"formula": "RaAg8S5", "space_group": "P2_1/m", "share_of_atoms": 0.333, "formation_energy_eV_per_atom": -0.46, "structure_is_by_analogy": true}, {"formula": "RaAg2S2", "space_group": "I4_1/amd", "share_of_atoms": 0.238, "formation_energy_eV_per_atom": -1.015, "structure_is_by_analogy": true}], "energy_above_that_mixture_meV_per_atom": -24}, "structure": {"cell": {"a": 14.174, "b": 4.225, "c": 11.184, "beta": 94.05}, "sites": [["Ag", "2a", 0, 0, 0], ["Ag", "4i", 0.022, 0, 0.2523], ["Ag", "4i", 0.36, 0, 0.0429], ["Ra", "4i", 0.252, 0, 0.7042], ["Yb", "2d", 0, 0.5, 0.5], ["S", "4i", 0.123, 0, 0.4526], ["S", "4i", 0.1582, 0, 0.0925], ["S", "4i", 0.42, 0, 0.2638]], "relaxed_in": "r²SCAN", "before_relaxation": {"source": "a guess, made by putting other elements into another crystal's structure, with its cell estimated from like compounds, by learned potentials and a fit to DFT's volumes", "space_group": "C2/m", "cell": {"a": 13.963, "b": 4.335, "c": 11.105, "beta": 93.52}, "sites": [["Ag", "2a", 0, 0, 0], ["Ag", "4i", 0.0181, 0, 0.2535], ["Ag", "4i", 0.3552, 0, 0.0413], ["Ra", "4i", 0.2534, 0, 0.7], ["Yb", "2d", 0, 0.5, 0.5], ["S", "4i", 0.1241, 0, 0.4531], ["S", "4i", 0.1582, 0, 0.1007], ["S", "4i", 0.4122, 0, 0.2645]]}}, "notes_on_the_results": {"notes": ["DFT reaches this structure both by itself and after a learned potential has taken the relaxation's first steps. No distortion of lower symmetry was looked for, except any that an order of spins or orbitals brings, so the crystal may be unstable against one.", "Through its 2 S, Ag1 shares corners with 8 Ag (Ag–S–Ag 66 to 144°) and 4 Ra. Through its 4 S, Ag2 shares edges with 3 Ra and 2 Yb, and corners with 8 Ag (Ag–S–Ag 66 to 150°) and 3 Ra. Through its 4 S, Ag3 shares edges with 2 Ag and 3 Ra, and corners with 10 Ag (Ag–S–Ag 72 to 150°), 2 Ra and 1 Yb. Through its 7 S, Ra shares faces with 2 Ra, edges with 6 Ag, 2 Ra and 3 Yb, and corners with 7 Ag and 2 Yb. Through its 6 S, Yb shares edges with 4 Ag, 6 Ra and 2 Yb, and corners with 2 Ag and 4 Ra.", "The formation energy is relative to fcc Ag, bcc Ra, fcc Yb and orthorhombic S₈.", "The relaxed crystal is itself among the listed phases, one built by analogy with a form of Ba₂YAg₅S₆.", "The magnetic order is undecided, since an order that lay near or below parallel spins in rougher runs has no final run on this structure.", "Relaxing the crystal in its magnetic order failed or led to another order, so its structure is not its own minimum.", "Its Fermi level lies about 0.2 eV below a gap of about 1.7 eV, with 1 hole between them for every 14 atoms.", "With an open 4f shell on Yb, the crystal may really have a gap: in our tests r²SCAN left none in NaYbS₂, to which HSE06 gave 2.2 eV."]}, "run_times": {"relaxation_and_ground_state": ["The learned potential PET-MAD, first guess at the structure, which DFT may not use (14 atoms): 9 s on 4 vCPUs (Intel Xeon).", "r²SCAN single point, 3 runs (14 atoms): from 81 s (108 k-points, light settings) to 4.2 min (36 k-points, spin-polarised) on 4 vCPUs (Intel Xeon), summing to 7.8 min.", "r²SCAN single point, 13 runs (spin-polarised): from 50 s to 16 min (both of those: 28 atoms, 60 k-points, light settings) on 16 vCPUs, summing to 72 min.", "r²SCAN single point, 4 runs (spin-polarised): from 16 min (14 atoms, 320 k-points) to 34 min (28 atoms, 160 k-points) on 32 vCPUs (Intel Xeon), summing to 96 min.", "r²SCAN relaxation, 4 runs (spin-polarised): from 2.9 min (14 atoms, 48 k-points, 5 steps) to 7.3 min (28 atoms, 81 k-points, 5 steps) on 16 vCPUs, summing to 21 min.", "r²SCAN relaxation, 4 runs (spin-polarised): from 17 min (14 atoms, 288 k-points, 6 steps) to 39 min (28 atoms, 160 k-points, 6 steps) on 32 vCPUs (Intel Xeon), summing to 1.8 h.", "r²SCAN single point with band energies, 2 runs (14 atoms, 288 k-points, spin-polarised): 1.9 min (bands at 5 k-points) and 3.9 min (bands at 201 k-points) on 16 vCPUs (AMD EPYC).", "r²SCAN single point with density of states (14 atoms, 60 k-points, 480-point k-mesh for the density of states, spin-polarised): 2.0 min on 16 vCPUs (AMD EPYC).", "r²SCAN+SOC single point with density of states (14 atoms, 60 k-points, 480-point k-mesh for the density of states): 15 min on 16 vCPUs (Intel Xeon).", "Together these used 141 vCPU-hours."]}}